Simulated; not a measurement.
{"property": "hyperfine couplings of a paramagnetic defect, as ESR and ENDOR would see them", "host": "bixbyite In₂O₃", "formula": "In2O3", "defect": "an interstitial F next to an interstitial H", "symbol": "F_i–H_i", "charge": 1, "spin_S": "1/2", "method": "Every coupling is calculated by DFT, and not measured, in the plane-wave PAW program VASP 6.6.1 (a patched build), with the tensors as in Szász, Hornos, Marsman and Gali (Phys. Rev. B 88, 075202). Each is under its method's name: the screened hybrid HSE06; DD-PBE0, an unscreened hybrid with a share of 1/ε∞ = 0.232 of exact exchange (with ε∞ from r²SCAN in our DFT code); the meta-GGA r²SCAN; or the GGA PBEsol. With less exact exchange a trapped carrier tends to spread further. The cell has 160 sites, on r²SCAN's lattice from our DFT code, with the Γ point alone, a cutoff of 400 eV and the PAW files F, H, In_d and O. The starting structure and the spin came from an earlier search over sites, shapes and spins, in r²SCAN and HSE06 in our DFT code. HSE06 relaxed it at that spin, aiming at forces under 0.05 eV/Å. Each method was then made self-consistent at that one structure and spin, from HSE06's orbitals. The contact term includes VASP's perturbative term for the core's polarisation at F and O, which VASP finds with a GGA's potential in every method. It leaves out the frozen core's polarisation at In. The calculation is scalar-relativistic, with no spin–orbit coupling, and so has no g shift and no orbital term. It has no vibrations either. Nuclear spins, moments and abundances are from EasySpin's table, after Stone (IAEA INDC(NDS)-0658 and 0650).", "lab_check": "For nuclei other than transition-metal guests' own, the method passed its check against 73 measured couplings of 45 centres: HSE06's median error in a coupling's size was 7%, with 65 within 30%. DD-PBE0's was 7%, r²SCAN's 10% and PBEsol's 19%. HSE06's median error in 16 measured quadrupole couplings' sizes was 8%, and 58 of 71 centres had the point group of their source's model. Signs weren't checked, and many of the measured values were read from abstracts or from others' tables. Another 8 measured centres have no finished calculation.", "known_error": "In tests in HSE06 on a few centres, the largest coupling of the atom with the most spin changed by up to 7% in a cell twice as large (5 centres, in SiC, AlN, Si₃N₄ and HfO₂), by up to 3% with a higher cutoff and finer grids (9 centres), and by under 1% when relaxed further (10). In the first two of those tests, weaker couplings changed by up to 11% and 6%. All of those were at the Γ point. For five more centres in smaller cells of InGaZnO₄, In₂O₃ and ZnO, three of them at a mean-value point, the higher cutoff and finer grids changed none by over 4%. In narrower gaps the spin reaches further, and the errors are larger: for Se⁺ in Si, in PBEsol, 512 sites on a mesh changed the nearest Si's coupling by about 20%, and a weaker one by over a factor of two. Each PAW file was tested on a few small radicals or free ions, against all-electron X2C in PySCF in the same functional, with the coupling's operator by our own code. Each isotope below has VASP's error in a for the worst test with s-like spin, and for the worst with pure p or d spin, whose a comes from polarisation alone, where there was such a test. Those errors are percentages of the all-electron HSE06 value, and a positive one lies on the side away from zero. With p or d spin, much of r²SCAN's and PBEsol's difference from HSE06 in a is this error in the core's treatment, so b and the atoms' spins compare the functionals more fairly. The field gradients weren't tested in that way. Quadrupole couplings of B, Zn, Ga, Ge and In may be somewhat off. Searching 61 defects again, with three times the random moves, found a lower state at 7 of their 183 stable charges (4%).", "definitions": "Couplings are for H = S·A·I, with the state's whole spin S, and include the sign of the isotope's magnetic moment. The isotropic part a is the contact term. The axial part b is half of the dipolar principal value of largest size, so an axial tensor has a + 2b along its axis and a − b across it. At g = 2, 28.0 MHz splits a line by 1 mT. Vzz is the electric field gradient's principal value of largest size, and η is |Vxx − Vyy|/|Vzz|. In the methods other than HSE06, b and Vzz are from the principal values whose axes lie nearest to HSE06's. An atom's spin is the net spin, in electrons, of all the space that is nearer to it than to any other atom, so a vacancy's is shared among its neighbours. The parts by angular momentum are those within its PAW sphere, which misses much of a diffuse orbital and can take in some of a neighbour's. Places are in Å from the defect's middle. They and the axes are in the Cartesian frame of the primitive cell below. A small v is a vacancy.", "notes": ["The atom with the most spin lies 4.7 Å from the defect, so the defect's images in the next cells may have helped to set its place."], "structure_in_HSE06": {"in_words": "One H lies between the sites, with 1 O at 0.98 Å. One F lies between the sites, with 3 In at 2.14 to 2.40 Å and 4 O at 2.43 to 2.71 Å. Those two atoms are 3.43 Å apart. Of the host's other atoms, these have drawn apart: O–In from 2.21 to 3.20 Å.", "atoms_as_element_x_y_z_spin": ["H -1.04 1.34 -0.28 0.00", "F 1.04 -1.34 0.28 0.02", "O -0.35 0.83 0.21 0.00", "O -2.10 0.87 -1.81 0.00", "O -2.11 2.84 0.44 0.00", "In 1.96 -0.47 2.00 0.00", "In -0.66 -0.89 -1.08 0.00", "In -0.72 1.94 1.99 0.00", "In 2.13 -3.24 -0.68 0.00", "O 3.28 -1.94 0.99 0.42", "O 0.63 -2.43 -1.97 0.00", "In 1.45 1.84 -0.69 0.00", "In -3.65 1.83 -0.68 0.00", "O 0.78 -1.95 2.90 0.02", "O 0.69 0.42 -2.24 0.00", "O 0.23 3.23 -1.86 0.00", "O -1.70 -1.86 0.51 0.00", "O 0.70 3.19 0.92 0.00", "O 2.88 0.82 0.50 0.01", "O 0.63 -4.24 0.44 0.00", "In -0.73 1.80 -3.22 0.00", "In -0.69 -3.24 1.85 0.00", "In -0.73 4.38 -0.33 0.00", "O 5.65 -2.28 0.47 0.44"]}, "spin_on_all_atoms_by_element": {"HSE06": {"F": 0.02, "H": 0.0, "In": -0.03, "O": 1.01}, "DD-PBE0": {"F": 0.02, "H": 0.0, "In": -0.03, "O": 1.01}, "r²SCAN": {"F": 0.02, "H": 0.0, "In": -0.02, "O": 1.0}, "PBEsol": {"F": 0.02, "H": 0.0, "In": -0.01, "O": 0.98}}, "isotopes": {"¹⁹F": {"I": "1/2", "γ/2π_MHz/T": 40.078, "natural_abundance_percent": 100.0, "tests_on_radicals": {"with s-like spin": {"all_electron_a_in_HSE06_MHz": 999, "VASP's_error_percent": {"HSE06": -1, "r²SCAN": 7, "PBEsol": 0}}, "with pure p spin": {"all_electron_a_in_HSE06_MHz": 153, "VASP's_error_percent": {"HSE06": 32, "r²SCAN": 205, "PBEsol": 59}}, "VASP's_error_in_b_in_HSE06_percent": 1}}, "¹H": {"I": "1/2", "γ/2π_MHz/T": 42.577, "natural_abundance_percent": 99.9885, "tests_on_radicals": {"with s-like spin": {"all_electron_a_in_HSE06_MHz": 1440, "VASP's_error_percent": {"HSE06": 0, "r²SCAN": 1, "PBEsol": 0}}}}, "¹¹⁵In": {"I": "9/2", "γ/2π_MHz/T": 9.386, "Q_barn": 0.77, "natural_abundance_percent": 95.71, "tests_on_radicals": {"with s-like spin": {"all_electron_a_in_HSE06_MHz": 3007, "VASP's_error_percent": {"HSE06": -3, "r²SCAN": 0, "PBEsol": 1}}, "with pure p spin": {"all_electron_a_in_HSE06_MHz": -489, "VASP's_error_percent": {"HSE06": -3, "r²SCAN": 2, "PBEsol": -2}}, "VASP's_error_in_b_in_HSE06_percent": 0}}, "¹⁷O": {"I": "5/2", "γ/2π_MHz/T": -5.774, "Q_barn": -0.0256, "natural_abundance_percent": 0.038, "tests_on_radicals": {"with s-like spin": {"all_electron_a_in_HSE06_MHz": -275, "VASP's_error_percent": {"HSE06": 3, "r²SCAN": 15, "PBEsol": 6}}, "with pure p spin": {"all_electron_a_in_HSE06_MHz": -58.8, "VASP's_error_percent": {"HSE06": 5, "r²SCAN": 69, "PBEsol": 19}}, "VASP's_error_in_b_in_HSE06_percent": 2}}}, "about_the_shells": "No symmetry was imposed on the runs. The approximate point group has those of the crystal's operations that keep the nearby atoms within 0.07 Å (0.2 Å in a flexible network, if its bonds match), and the main spins and their couplings within 15%, in HSE06 or on a mesh if one was run. Spins and tensors are averaged over it, since the supercell and its k-point often have less symmetry than the defect. Where they split like nuclei by more than that, the group found is too low. A shell is the nuclei of one element that lie about as far from the defect's middle and whose principal values match within about 5% of the largest, by symmetry or by chance. Its values are their mean, and its place, neighbours and axis are those of one of them. Only the defect's own atoms, those with the most spin and the most strongly coupled are given, and none that lies nearly as close to the defect's image in the next cell. The values are for one frozen structure, whose spin can be gathered on fewer atoms than ESR finds. A real centre that hops or tunnels between like distortions shows their average, and one on another of the host's sites may differ.", "approximate_point_group": "C1", "shells": [{"nucleus": "¹⁹F", "count": 1, "role": "the defect's own", "place_Å": "1.04 -1.34 0.28", "from_the_nearest_atom_with_the_most_spin_Å": 4.72, "neighbours": "3 In at 2.14 to 2.40 Å and 1 O at 2.43 Å", "spin_on_each_atom": {"HSE06": 0.021, "DD-PBE0": 0.021, "r²SCAN": 0.023, "PBEsol": 0.024}, "spin_in_its_sphere_in_HSE06": {"p": 0.021}, "isotropic_a_MHz": {"HSE06": 14.4, "DD-PBE0": 13.8, "r²SCAN": 13.8, "PBEsol": -1.43}, "core's_part_of_a_in_HSE06_MHz": -31.8, "axial_b_MHz": {"HSE06": 47.2, "DD-PBE0": 47.5, "r²SCAN": 49.2, "PBEsol": 48.3}, "principal_values_in_HSE06_MHz": [109, -33.4, -32.1], "axis_of_b_in_HSE06": "0.90 -0.24 0.36"}, {"nucleus": "¹H", "count": 1, "role": "the defect's own", "place_Å": "-1.04 1.34 -0.28", "from_the_nearest_atom_with_the_most_spin_Å": 7.64, "neighbours": "1 O at 0.98 Å", "spin_on_each_atom": {"HSE06": 0.0, "DD-PBE0": 0.0, "r²SCAN": 0.0, "PBEsol": 0.0}, "isotropic_a_MHz": {"HSE06": -0.04, "DD-PBE0": -0.04, "r²SCAN": -0.06, "PBEsol": -0.03}, "axial_b_MHz": {"HSE06": 0.39, "DD-PBE0": 0.39, "r²SCAN": 0.4, "PBEsol": 0.39}, "principal_values_in_HSE06_MHz": [0.75, -0.51, -0.35], "axis_of_b_in_HSE06": "0.72 -0.66 0.20"}, {"nucleus": "¹¹⁵In", "count": 1, "place_Å": "4.42 -3.39 1.96", "from_the_nearest_atom_with_the_most_spin_Å": 2.24, "neighbours": "6 O at 2.09 to 2.24 Å", "spin_on_each_atom": {"HSE06": -0.009, "DD-PBE0": -0.008, "r²SCAN": -0.004, "PBEsol": 0.001}, "spin_in_its_sphere_in_HSE06": {"s": -0.011, "p": -0.01, "d": 0.007}, "isotropic_a_MHz": {"HSE06": -287, "DD-PBE0": -278, "r²SCAN": -231, "PBEsol": -152}, "axial_b_MHz": {"HSE06": -5.86, "DD-PBE0": -5.62, "r²SCAN": -2.76, "PBEsol": -0.55}, "principal_values_in_HSE06_MHz": [-299, -287, -276], "quadrupole_coupling_eQVzz/h_MHz": {"HSE06": 204, "DD-PBE0": 204, "r²SCAN": 190, "PBEsol": 192}, "η_in_HSE06": 0.84}, {"nucleus": "¹¹⁵In", "count": 1, "place_Å": "7.24 -3.28 -0.71", "from_the_nearest_atom_with_the_most_spin_Å": 2.22, "neighbours": "6 O at 2.10 to 2.22 Å", "spin_on_each_atom": {"HSE06": -0.002, "DD-PBE0": -0.001, "r²SCAN": -0.001, "PBEsol": 0.003}, "spin_in_its_sphere_in_HSE06": {"s": -0.009, "p": -0.003, "d": 0.01}, "isotropic_a_MHz": {"HSE06": -228, "DD-PBE0": -223, "r²SCAN": -217, "PBEsol": -144}, "axial_b_MHz": {"HSE06": 5.99, "DD-PBE0": 6.0, "r²SCAN": 4.51, "PBEsol": 4.35}, "principal_values_in_HSE06_MHz": [-235, -233, -216], "axis_of_b_in_HSE06": "0.90 -0.28 -0.35", "quadrupole_coupling_eQVzz/h_MHz": {"HSE06": -135, "DD-PBE0": -135, "r²SCAN": -120, "PBEsol": -117}, "η_in_HSE06": 0.21}, {"nucleus": "¹¹⁵In", "count": 1, "place_Å": "4.33 -0.63 -0.38", "from_the_nearest_atom_with_the_most_spin_Å": 2.27, "neighbours": "6 O at 2.08 to 2.27 Å", "spin_on_each_atom": {"HSE06": -0.01, "DD-PBE0": -0.009, "r²SCAN": -0.007, "PBEsol": -0.004}, "spin_in_its_sphere_in_HSE06": {"s": -0.007, "p": -0.008, "d": 0.002}, "isotropic_a_MHz": {"HSE06": -181, "DD-PBE0": -174, "r²SCAN": -129, "PBEsol": -90.8}, "axial_b_MHz": {"HSE06": -5.67, "DD-PBE0": -5.46, "r²SCAN": -3.27, "PBEsol": -1.62}, "principal_values_in_HSE06_MHz": [-192, -177, -173], "axis_of_b_in_HSE06": "-0.16 0.79 -0.59", "quadrupole_coupling_eQVzz/h_MHz": {"HSE06": 247, "DD-PBE0": 246, "r²SCAN": 232, "PBEsol": 230}, "η_in_HSE06": 0.34}, {"nucleus": "¹⁷O", "count": 1, "role": "the one with the most spin in HSE06", "place_Å": "5.65 -2.28 0.47", "neighbours": "4 In at 2.22 to 2.27 Å and 1 O at 2.45 Å", "spin_on_each_atom": {"HSE06": 0.444, "DD-PBE0": 0.441, "r²SCAN": 0.373, "PBEsol": 0.315}, "spin_in_its_sphere_in_HSE06": {"s": 0.007, "p": 0.389}, "isotropic_a_MHz": {"HSE06": -30.4, "DD-PBE0": -28.3, "r²SCAN": -48.1, "PBEsol": -14.9}, "core's_part_of_a_in_HSE06_MHz": 63.0, "axial_b_MHz": {"HSE06": -71.6, "DD-PBE0": -71.2, "r²SCAN": -60.1, "PBEsol": -49.0}, "principal_values_in_HSE06_MHz": [-174, 41.6, 41.0], "axis_of_b_in_HSE06": "0.99 0.00 -0.14", "quadrupole_coupling_eQVzz/h_MHz": {"HSE06": -8.58, "DD-PBE0": -8.51, "r²SCAN": -6.8, "PBEsol": -5.52}, "η_in_HSE06": 0.18}, {"nucleus": "¹⁷O", "count": 1, "place_Å": "3.28 -1.94 0.99", "from_the_nearest_atom_with_the_most_spin_Å": 2.45, "neighbours": "4 In at 2.09 to 2.40 Å", "spin_on_each_atom": {"HSE06": 0.415, "DD-PBE0": 0.412, "r²SCAN": 0.359, "PBEsol": 0.306}, "spin_in_its_sphere_in_HSE06": {"s": 0.007, "p": 0.364}, "isotropic_a_MHz": {"HSE06": -29.0, "DD-PBE0": -27.0, "r²SCAN": -45.6, "PBEsol": -14.4}, "core's_part_of_a_in_HSE06_MHz": 59.1, "axial_b_MHz": {"HSE06": -67.4, "DD-PBE0": -67.0, "r²SCAN": -58.0, "PBEsol": -47.7}, "principal_values_in_HSE06_MHz": [-164, 38.5, 38.3], "axis_of_b_in_HSE06": "0.99 -0.12 -0.09", "quadrupole_coupling_eQVzz/h_MHz": {"HSE06": -7.1, "DD-PBE0": -7.04, "r²SCAN": -5.64, "PBEsol": -4.48}, "η_in_HSE06": 0.24}, {"nucleus": "¹¹⁵In", "count": 1, "place_Å": "1.96 -0.47 2.00", "from_the_nearest_atom_with_the_most_spin_Å": 4.38, "neighbours": "5 O at 2.10 to 2.21 Å and 1 F at 2.14 Å", "spin_on_each_atom": {"HSE06": 0.001, "DD-PBE0": 0.001, "r²SCAN": 0.001, "PBEsol": 0.003}, "spin_in_its_sphere_in_HSE06": {"s": -0.005, "p": -0.001, "d": 0.007}, "isotropic_a_MHz": {"HSE06": -144, "DD-PBE0": -140, "r²SCAN": -148, "PBEsol": -101}, "axial_b_MHz": {"HSE06": 4.98, "DD-PBE0": 5.04, "r²SCAN": 4.33, "PBEsol": 4.44}, "principal_values_in_HSE06_MHz": [-150, -148, -134], "axis_of_b_in_HSE06": "-0.61 0.65 0.46", "quadrupole_coupling_eQVzz/h_MHz": {"HSE06": 237, "DD-PBE0": 237, "r²SCAN": 223, "PBEsol": 226}, "η_in_HSE06": 0.54}], "agreement_between_methods": {"about": "Each is against HSE06. The overlap is 1 − Σ|s − s′|/Σ(|s| + |s′|) over all atoms, and is 1 where their spins are the same. The counts and the mean are over the shells above that have a principal value of 5 MHz or more in HSE06, and the mean is of the changes' sizes, in the principal value whose axis lies nearest to that of HSE06's largest. DD-PBE0 has nearly HSE06's share of exact exchange in this host, so their agreement is little test.", "DD-PBE0": {"overlap_of_the_atoms'_spins": 1.0, "shells_with_the_same_sign_of_a": "7 of 7", "same_strongest_shell": true, "mean_change_in_the_largest_principal_value_percent": 2}, "r²SCAN": {"overlap_of_the_atoms'_spins": 0.88, "shells_with_the_same_sign_of_a": "7 of 7", "same_strongest_shell": true, "mean_change_in_the_largest_principal_value_percent": 9}, "PBEsol": {"overlap_of_the_atoms'_spins": 0.78, "shells_with_the_same_sign_of_a": "6 of 7", "same_strongest_shell": true, "mean_change_in_the_largest_principal_value_percent": 35}}, "host_crystal": {"space_group": "Ia-3", "primitive_cell_Å": ["5.0785 5.0785 5.0785", "5.0785 -5.0785 -5.0785", "-5.0785 5.0785 -5.0785"], "supercell_matrix": [[-1, 1, 0], [-1, -1, -2], [-1, -2, -1]], "nearest_image_Å": 14.4}, "run_times": ["a rough start in PBEsol or PBEsol+U, an HSE06 relaxation, and the couplings in HSE06 and then in the three other methods, in VASP (162 atoms): 8,370 s on 32 vCPUs (AMD EPYC)."]}